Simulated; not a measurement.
{"formula": "SrPa2Se6", "space_group": "P-31m", "property": "effective masses", "method": {"name": "r²SCAN+rVV10 without spin–orbit coupling or phonons, as the bare bands' conductivity masses, averaged over each edge's carriers at 300 K", "program": "The DFT code and BoltzTraP2 26.3.1"}, "notes": ["A carrier's mass is the harmonic mean over directions.", "The distance to the next band is the least at one k-point, among the states within 0.1 eV of the edge.", "Spin–orbit coupling splits a degenerate valence top, and can make the holes' density-of-states mass lighter.", "In reality an actinide's 5f bands are much changed by spin–orbit coupling and by correlation, which are left out, so the figures for any edge that is made of them are only a rough guide.", "The remaining notes are on the crystal's structure and ground state.", "Few compounds of Pa have been made, so a missing competing phase is likelier than usual.", "The gap in r²SCAN+rVV10 is typically 20 to 30% too narrow, by our tests.", "With spin–orbit coupling a gap in r²SCAN+rVV10 is usually too narrow, so it needn't be nearer the real one than the gap without."], "caution": "Some of these results are doubtful; see the notes after them.", "structure": {"cell": {"a": 7.214, "c": 6.399}, "sites": [["Sr", "1a", 0, 0, 0], ["Pa", "2d", "1/3", "2/3", 0.5], ["Se", "6k", 0.3681, 0, 0.258]], "relaxed_in": "r²SCAN+rVV10", "starting_structure": "a calculated one from the Alexandria database"}, "values": {"electron_mass_mₑ": 11, "electron_masses_by_direction_mₑ": {"in the ab plane": 9.0, "along c": 18}, "electron_density_of_states_mass_mₑ": 9.8, "effective_density_of_conduction_states_at_300_K_per_cm3": 7.7e+20, "conduction_bottom_at": "A", "distance_to_the_next_conduction_band_eV": 0.01, "hole_mass_mₑ": 1.7, "hole_masses_by_direction_mₑ": {"in the ab plane": 2.3, "along c": 1.1}, "hole_density_of_states_mass_mₑ": 3.6, "effective_density_of_valence_states_at_300_K_per_cm3": 1.7e+20, "valence_top_at": "A", "distance_to_the_next_valence_band_eV": 0.0}, "ground_state": {"method": "r²SCAN+rVV10", "program": "dft", "energy_above_hull_meV_per_atom": 25, "magnetic_order": "none"}, "notes_on_the_results": {"notes": ["Two bands meet at the valence top, to within 5 meV."], "on_the_method": {"known_error": "We have no test on bands as narrow as its electrons', whose masses depend strongly on the functional, and whose real carriers often hop as small polarons."}}, "run_times": {"this_property": ["r²SCAN+rVV10 single point with band energies, 2 runs (9 atoms, 4×4×4 k-mesh): 12 s (bands at 11 k-points) and 18 s (bands at 37 k-points) on 4 vCPUs (AMD EPYC).", "r²SCAN+rVV10 single point with band energies, 4 runs (9 atoms, 4×4×4 k-mesh): from 12 s (bands at 216 k-points) to 18 s (bands at 320 k-points) on 16 vCPUs (AMD EPYC), summing to 62 s.", "BoltzTraP2, band interpolation and Boltzmann transport (9 atoms, 12 bands, 492 irreducible k-points): 33 s on 4 vCPUs (AMD EPYC).", "Together these used 21 vCPU-minutes."]}}